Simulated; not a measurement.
{"formula": "Mg2NbIr3", "space_group": "Cmmm", "property": "electric field gradients and quadrupole couplings", "method": {"name": "r²SCAN", "program": "dft", "known_error": "These runs use's own PAW data, which differ from the ground state's."}, "notes": ["The gradients are for atoms at rest. Vzz is the tensor's principal value of largest size. A coupling is the size of eQVzz/h, for the isotope's tabulated quadrupole moment Q (Stone, IAEA, INDC(NDS)-0833, 2021). A site's number counts its element's sites in the structure's order.", "Spin–orbit coupling is left out, which can move the gradients at and beside Ir. In our tests it moved some heavy elements' by next to nothing, and Bi's in Bi₂Se₃ by over half."], "caution": "Some of these results are doubtful; see the notes after them.", "structure": {"cell": {"a": 4.438, "b": 13.311, "c": 6.204}, "sites": [["Mg", "2a", 0, 0, 0], ["Mg", "2d", 0, 0, 0.5], ["Mg", "4i", 0, 0.3329, 0], ["Nb", "4j", 0, 0.3395, 0.5], ["Ir", "4l", 0, 0.5, 0.2504], ["Ir", "8n", 0, 0.1695, 0.2575]], "relaxed_in": "r²SCAN", "starting_structure": "a calculated one from the Alexandria database"}, "values": {"sites": {"Mg1": {"Vzz_1e21_V_per_m2": -0.45, "asymmetry": 0.9, "isotope": "25Mg", "quadrupole_coupling_size_MHz": 2.15, "highest_NQR_line_MHz": 0.579}, "Mg2": {"Vzz_1e21_V_per_m2": 0.22, "asymmetry": 0.74, "isotope": "25Mg", "quadrupole_coupling_size_MHz": 1.07, "highest_NQR_line_MHz": 0.296}, "Mg3": {"Vzz_1e21_V_per_m2": 0.28, "asymmetry": 0.08, "isotope": "25Mg", "quadrupole_coupling_size_MHz": 1.35, "highest_NQR_line_MHz": 0.403}, "Nb": {"Vzz_1e21_V_per_m2": 0.44, "asymmetry": 0.7, "isotope": "93Nb", "quadrupole_coupling_size_MHz": 3.42, "highest_NQR_line_MHz": 0.547}, "Ir1": {"Vzz_1e21_V_per_m2": 9.42, "asymmetry": 0.87, "Vzz_axis": "along b", "isotope": "191Ir", "quadrupole_coupling_size_MHz": 186, "highest_NQR_line_MHz": 104}, "Ir2": {"Vzz_1e21_V_per_m2": -5.67, "asymmetry": 0.55, "Vzz_axis": "at 56° to its shortest bond (to Nb)", "isotope": "191Ir", "quadrupole_coupling_size_MHz": 112, "highest_NQR_line_MHz": 58.7}}}, "ground_state": {"method": "r²SCAN", "program": "dft", "energy_above_hull_meV_per_atom": 0, "magnetic_order": "none"}, "notes_on_the_results": {"notes": ["By Löwdin's projections in the DFT code, Ir1's d orbitals hold 8.32 electrons, and dxy + dx²−y² − (dxz + dyz)/2 − dz² is +0.19, with z along the axis of Vzz; Ir2's d orbitals hold 8.24 electrons, and dxy + dx²−y² − (dxz + dyz)/2 − dz² is −0.08, with z along the axis of Vzz. These counts move charge from anions to cations, so they compare only between sites with like neighbours, and to about 0.03 electron. A positive imbalance makes Vzz more positive, but uneven p orbitals, which aren't counted, often outweigh it.", "The gradient at Ir1 and Ir2 is less sure than the known error says.", "At Mg1, Mg2, Mg3 and Nb, a coarser mesh of k-points may change the gradient by up to a quarter, or by 0.04 × 10²¹ V/m² where it is small.", "Where the asymmetry is near 1, Vzz's sign and axis say little."]}, "run_times": {"this_property": ["r²SCAN single point with electric field gradients (12 atoms, 1,050 k-points): 89 s on 4 vCPUs (Intel Xeon).", "r²SCAN single point with electric field gradients on a coarser k-mesh as a check (12 atoms, 480 k-points): 23 s on 4 vCPUs (Intel Xeon).", "r²SCAN single point (12 atoms, 480 k-points): 45 s on 4 vCPUs (AMD EPYC).", "Together these used 10 vCPU-minutes."]}}